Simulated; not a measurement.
{"material": "amorphous SiO₂/largely crystalline HfO₂ with an oxide layer of 50% Be and 50% Ce", "family": "dipole layers between amorphous silica and largely crystalline hafnia", "design": {"dopant": "Be", "codopant": "Ce", "share": 50}, "added_cations_1e14_per_cm2": {"Be": 3.63, "Ce": 3.63}, "method": "Learned potentials made this structure. NEP89 quenched the two films, and PET-MAD relaxed them, and then, with every mass set to 25 u, melted the middle of the stack at 5000 K, held it at 3200 K for 4.5 ps, cooled it to 1400 K in 9 ps and then to 100 K, and relaxed it. r²SCAN at 500 eV (PAW, Γ point, dipole correction) then relaxed it for up to 12 steps, towards 0.12 eV/Å. Atoms tagged 0 stayed where the potentials put them, and those tagged 2 moved as one body. The undoped stacks' and crystalline oxides' values were calculated beforehand in the DFT code, with the same PAW files. A threshold shift is the vacuum step of a blank, which is the same stack with a layer of HfO₂, less this stack's.", "check_against_measurements": "This method missed its check: for six elements, differences between mean shifts were 0.32 V off, where 0.25 was allowed and predicting no change gives 0.44. That supports a large change's direction, and not its size. The other quantities are unchecked. No measured shift was compared for Be. No measured shift was compared for Ce.", "limits": "There is no silicon channel, gate metal or fixed charge, and the layer was put at the interface by hand. The potentials have no explicit long-range electrostatics. PET-MAD's energies favour large dipoles more than r²SCAN's do, so it probably exaggerates differences between layers. The slab's free faces can set its gap. The melt's height is fixed by an assumed volume for each oxide, which the added thickness mostly repeats.", "note": "This is one small glass. Its step scatters from glass to glass by 0.6 to 1.2 V, depending on the layer, so only the mean of many is a prediction. A state's shares are as the DFT code divides it among the atoms, and another division would give other shares.", "zero_of_the_shifts": "The blank only adds HfO₂ to HfO₂, which should shift nothing, yet its vacuum step lies 0.26 ± 0.05 V from that of the stack with no layer, for an unknown cause. So the zero of these shifts is unsure by about that much, and those from the blank were mostly more negative than the measured ones.", "threshold_shift_of_all_cells_V": {"mean": -0.338, "standard_error": 0.061, "cells": 125, "mean_from_the_stack_with_no_layer": -0.088}, "r2SCAN": {"vacuum_step_hafnia_less_silica_eV": -2.154, "slab_gap_eV": 1.446, "highest_filled_state_shares": {"Si": 0.03, "O": 0.9, "Hf": 0.01, "Ce": 0.06, "Be": 0.0}, "lowest_empty_state_shares": {"Si": 0.0, "O": 0.03, "Hf": 0.0, "Ce": 0.97, "Be": 0.0}, "threshold_shift_V": 0.359, "largest_force_left_eV_per_angstrom": 0.061, "dopants": {"Be": {"effective_coordination_number": 3.62, "oxygen_bond_angstrom": 1.606, "share_of_its_oxygens_on_Si": 0.29, "share_of_its_oxygens_on_Hf": 0.79}, "Ce": {"effective_coordination_number": 4.9, "oxygen_bond_angstrom": 2.225, "share_of_its_oxygens_on_Si": 0.38, "share_of_its_oxygens_on_Hf": 0.67}}, "Si_O_Si_bridges": 41, "oxygens_on_one_Si": 15, "O_O_bonds": 0}, "structure_from_the_learned_potentials": {"cell_angstrom": [10.5, 10.5, 28.0], "elements": "Si O O Si O O Si O O O O O O O O O O O Si Si O Si O O O O Si Si O O Si O O Si Si O Si O Si Si O O O O Si Si O O O O O O O Si Si O O O Si Si Si O O Si O O O Si O O O Si O O O O Hf O O O O Hf O O O O Hf O O O O O O Hf O Hf O O Hf O O O O Hf Hf Hf Hf Hf O Hf Hf Hf Hf O Hf Hf Hf O Hf O O O O Hf O Hf O O O O O O O O O O Hf O O Hf O Hf O O Ce O O O O O Ce Ce O Be O Be O O O Be O O Be Ce", "tags": "00100110100011011001000010011011101100100111100001101101110010010111010111121121111211222212122221221222112121112122112211122111221212221122211211111111111111111111", "positions_angstrom": [[9.808, 4.388, 5.802], [6.827, 3.411, 7.596], [9.77, 6.906, 11.93], [0.954, 9.727, 6.25], [6.502, 7.398, 5.254], [4.996, 6.682, 9.583], [3.017, 4.521, 9.014], [2.878, 5.903, 8.158], [8.676, 7.531, 9.576], [0.759, 0.532, 5.264], [5.803, 4.938, 5.806], [9.678, 7.114, 7.258], [3.457, 6.828, 14.366], [2.177, 8.845, 15.593], [9.866, 4.404, 7.417], [3.124, 8.422, 8.978], [9.167, 9.586, 11.508], [4.779, 7.23, 7.091], [6.358, 0.833, 6.238], [8.719, 0.504, 10.934], [8.28, 4.0, 5.408], [10.03, 7.358, 5.694], [0.396, 3.266, 5.309], [7.738, 0.859, 7.136], [6.036, 3.662, 10.471], [0.888, 8.255, 5.568], [6.811, 3.658, 6.0], [10.066, 7.068, 10.337], [2.355, 10.038, 10.972], [4.859, 0.7, 6.954], [0.096, 4.282, 8.853], [8.115, 3.686, 17.896], [7.208, 1.016, 11.395], [3.263, 0.778, 7.388], [5.769, 3.178, 8.842], [3.251, 4.73, 10.596], [3.914, 7.117, 8.434], [10.159, 9.804, 7.272], [5.864, 2.029, 11.039], [6.037, 6.415, 6.449], [4.265, 3.652, 8.415], [0.081, 3.938, 12.439], [5.818, 1.637, 9.388], [1.623, 3.791, 8.664], [1.986, 7.549, 14.475], [0.844, 1.93, 6.114], [7.196, 6.24, 7.608], [6.655, 10.052, 5.256], [10.175, 5.834, 5.128], [1.658, 2.058, 11.097], [0.014, 5.684, 9.646], [2.39, 1.992, 6.677], [0.782, 8.119, 10.157], [2.815, 1.027, 10.57], [7.415, 8.677, 5.651], [9.613, 1.581, 11.833], [10.002, 3.201, 9.917], [3.106, 1.038, 8.987], [9.21, 0.554, 7.783], [8.287, 7.394, 8.026], [0.179, 2.757, 11.336], [6.299, 2.237, 5.393], [8.869, 8.301, 5.006], [2.335, 8.506, 10.419], [10.222, 1.77, 7.314], [0.145, 10.299, 14.52], [5.822, 2.46, 12.775], [4.634, 5.903, 15.066], [7.6, 8.695, 7.293], [8.995, 0.538, 9.366], [2.43, 9.941, 6.918], [1.58, 10.433, 15.212], [4.253, 1.327, 11.421], [5.196, 9.564, 13.524], [4.14, 5.187, 16.456], [6.243, 8.98, 22.982], [9.838, 8.862, 13.224], [6.062, 5.383, 19.353], [2.745, 8.983, 22.984], [9.411, 0.031, 19.288], [0.912, 9.165, 18.163], [6.714, 8.336, 14.094], [6.425, 10.386, 19.386], [4.49, 6.577, 20.98], [5.02, 4.816, 13.922], [7.603, 0.716, 17.268], [4.488, 2.579, 22.556], [9.741, 6.541, 22.941], [0.991, 9.302, 21.171], [2.741, 3.728, 22.994], [6.238, 7.125, 12.616], [6.239, 1.286, 22.927], [9.429, 5.397, 16.224], [2.742, 10.417, 21.451], [0.984, 1.332, 20.971], [6.243, 10.418, 21.454], [4.487, 1.327, 20.97], [4.291, 7.847, 17.186], [9.743, 10.421, 21.457], [9.743, 8.985, 22.989], [9.908, 5.507, 19.36], [4.492, 9.3, 21.165], [7.992, 1.33, 20.975], [4.493, 7.833, 22.561], [0.788, 0.655, 18.669], [7.928, 1.881, 18.875], [0.989, 2.579, 22.561], [2.647, 4.433, 17.515], [6.236, 3.728, 22.984], [0.68, 7.299, 18.969], [7.713, 9.342, 18.235], [9.745, 3.447, 16.698], [7.994, 7.834, 22.561], [1.309, 8.314, 13.253], [6.24, 5.168, 21.46], [2.74, 5.169, 21.466], [4.506, 6.717, 18.926], [1.335, 6.263, 17.456], [0.992, 7.836, 22.566], [9.74, 1.289, 22.932], [3.114, 2.674, 18.204], [2.77, 0.169, 19.286], [1.632, 0.547, 16.736], [9.742, 5.171, 21.467], [7.995, 6.58, 20.979], [2.974, 9.282, 17.63], [9.164, 7.869, 18.457], [6.098, 2.531, 19.018], [7.992, 4.053, 21.174], [7.996, 9.302, 21.168], [2.816, 7.924, 19.183], [2.742, 6.54, 22.937], [2.747, 0.678, 14.362], [2.737, 1.286, 22.922], [0.991, 4.055, 21.179], [6.245, 6.538, 22.932], [4.578, 0.84, 13.66], [8.662, 7.508, 14.161], [4.487, 4.051, 21.169], [7.99, 2.582, 22.561], [9.739, 3.73, 22.993], [4.511, 1.448, 18.835], [1.121, 4.052, 16.324], [0.988, 6.582, 20.983], [7.956, 1.58, 13.912], [3.062, 5.299, 19.273], [8.029, 9.967, 13.842], [3.123, 7.556, 11.446], [6.476, 7.649, 18.247], [4.621, 0.153, 17.284], [4.652, 6.114, 11.578], [9.401, 5.39, 13.605], [7.663, 4.079, 13.575], [6.15, 3.897, 13.441], [9.358, 2.496, 15.07], [5.796, 7.927, 16.744], [5.908, 6.88, 15.461], [10.165, 2.245, 18.27], [0.904, 6.399, 14.856], [0.518, 5.735, 16.208], [6.651, 9.176, 16.278], [5.95, 1.174, 15.104], [6.125, 0.244, 16.415], [8.019, 5.882, 18.484]]}, "structure_after_r2SCAN": {"cell_angstrom": [10.5, 10.5, 28.0], "elements": "Si O O Si O O Si O O O O O O O O O O O Si Si O Si O O O O Si Si O O Si O O Si Si O Si O Si Si O O O O Si Si O O O O O O O Si Si O O O Si Si Si O O Si O O O Si O O O Si O O O O Hf O O O O Hf O O O O Hf O O O O O O Hf O Hf O O Hf O O O O Hf Hf Hf Hf Hf O Hf Hf Hf Hf O Hf Hf Hf O Hf O O O O Hf O Hf O O O O O O O O O O Hf O O Hf O Hf O O Ce O O O O O Ce Ce O Be O Be O O O Be O O Be Ce", "tags": "00100110100011011001000010011011101100100111100001101101110010010111010111121121111211222212122221221222112121112122112211122111221212221122211211111111111111111111", "positions_angstrom": [[9.808, 4.388, 5.802], [6.827, 3.411, 7.596], [9.707, 6.809, 11.883], [0.954, 9.727, 6.25], [6.502, 7.398, 5.254], [4.99, 6.634, 9.563], [2.992, 4.501, 8.977], [2.878, 5.903, 8.158], [8.668, 7.486, 9.575], [0.759, 0.532, 5.264], [5.803, 4.938, 5.806], [9.678, 7.114, 7.258], [3.385, 6.603, 14.227], [2.099, 8.619, 15.4], [9.866, 4.404, 7.417], [3.122, 8.415, 8.981], [9.128, 9.494, 11.436], [4.779, 7.23, 7.091], [6.358, 0.833, 6.238], [8.68, 0.419, 10.898], [8.28, 4.0, 5.408], [10.03, 7.358, 5.694], [0.396, 3.266, 5.309], [7.738, 0.859, 7.136], [6.021, 3.577, 10.468], [0.888, 8.255, 5.568], [6.811, 3.658, 6.0], [10.06, 7.0, 10.302], [2.294, 9.979, 10.964], [4.859, 0.7, 6.954], [0.091, 4.227, 8.838], [7.986, 3.387, 17.596], [7.153, 0.893, 11.329], [3.263, 0.778, 7.388], [5.757, 3.148, 8.823], [3.193, 4.655, 10.569], [3.914, 7.117, 8.434], [10.159, 9.804, 7.272], [5.819, 1.925, 10.976], [6.037, 6.415, 6.449], [4.265, 3.652, 8.415], [0.017, 3.837, 12.434], [5.781, 1.587, 9.325], [1.614, 3.752, 8.619], [1.912, 7.334, 14.277], [0.844, 1.93, 6.114], [7.196, 6.24, 7.608], [6.655, 10.052, 5.256], [10.175, 5.834, 5.128], [1.606, 1.992, 11.087], [0.018, 5.616, 9.645], [2.39, 1.992, 6.677], [0.775, 8.045, 10.145], [2.744, 0.957, 10.538], [7.415, 8.677, 5.651], [9.552, 1.499, 11.805], [9.983, 3.145, 9.895], [3.062, 1.021, 8.976], [9.21, 0.554, 7.783], [8.287, 7.394, 8.026], [0.123, 2.672, 11.318], [6.299, 2.237, 5.393], [8.869, 8.301, 5.006], [2.325, 8.441, 10.418], [10.222, 1.77, 7.314], [0.052, 10.091, 14.381], [5.751, 2.285, 12.71], [4.554, 5.686, 14.943], [7.6, 8.695, 7.293], [8.996, 0.515, 9.355], [2.43, 9.941, 6.918], [1.5, 10.206, 15.032], [4.208, 1.207, 11.346], [5.12, 9.334, 13.351], [4.085, 4.972, 16.351], [6.11, 8.623, 22.717], [9.768, 8.682, 13.116], [5.936, 5.065, 19.086], [2.612, 8.626, 22.718], [9.269, -0.293, 19.016], [0.797, 8.855, 17.921], [6.648, 8.142, 13.979], [6.292, 10.059, 19.129], [4.357, 6.22, 20.714], [4.931, 4.596, 13.812], [7.488, 0.435, 17.035], [4.355, 2.222, 22.29], [9.608, 6.184, 22.675], [0.859, 8.945, 20.905], [2.609, 3.371, 22.728], [6.335, 6.859, 12.543], [6.106, 0.93, 22.661], [9.366, 5.104, 15.947], [2.609, 10.06, 21.185], [0.851, 0.974, 20.705], [6.111, 10.061, 21.188], [4.355, 0.97, 20.705], [4.193, 7.585, 16.968], [9.61, 10.064, 21.191], [9.61, 8.628, 22.723], [9.79, 5.144, 19.08], [4.36, 8.943, 20.899], [7.859, 0.974, 20.709], [4.36, 7.476, 22.295], [0.663, 0.338, 18.441], [7.81, 1.595, 18.624], [0.856, 2.222, 22.295], [2.55, 4.128, 17.281], [6.104, 3.371, 22.718], [0.574, 6.984, 18.723], [7.622, 9.047, 18.015], [9.693, 3.159, 16.511], [7.862, 7.477, 22.296], [1.248, 8.146, 13.084], [6.107, 4.811, 21.194], [2.608, 4.812, 21.201], [4.374, 6.38, 18.658], [1.246, 5.966, 17.213], [0.86, 7.478, 22.3], [9.607, 0.932, 22.666], [2.992, 2.372, 17.966], [2.651, -0.136, 19.047], [1.535, 0.301, 16.554], [9.609, 4.814, 21.202], [7.862, 6.222, 20.713], [2.865, 8.99, 17.42], [9.063, 7.537, 18.21], [5.98, 2.225, 18.781], [7.86, 3.696, 20.908], [7.863, 8.945, 20.903], [2.694, 7.607, 18.957], [2.609, 6.183, 22.671], [2.655, 0.465, 14.185], [2.605, 0.929, 22.656], [0.858, 3.698, 20.913], [6.112, 6.181, 22.666], [4.476, 0.6, 13.485], [8.617, 7.346, 14.147], [4.354, 3.694, 20.903], [7.857, 2.225, 22.295], [9.606, 3.373, 22.727], [4.391, 1.149, 18.597], [1.046, 3.786, 16.057], [0.855, 6.225, 20.717], [7.818, 1.375, 13.834], [2.904, 4.976, 19.04], [7.933, 9.765, 13.718], [3.138, 7.493, 11.417], [6.376, 7.351, 18.038], [4.505, -0.129, 17.051], [4.628, 5.983, 11.521], [9.251, 5.266, 13.519], [7.581, 3.826, 13.609], [6.077, 3.686, 13.393], [9.334, 2.109, 14.962], [5.699, 7.66, 16.572], [5.845, 6.628, 15.309], [10.054, 1.963, 18.091], [0.827, 6.181, 14.636], [0.464, 5.436, 15.954], [6.531, 8.915, 16.087], [5.826, 0.943, 14.951], [6.0, -0.024, 16.232], [7.896, 5.57, 18.218]]}, "run_times": ["melt and quench of 2 cells with the learned potential PET-MAD, 64 runs (164 atoms): 2,115 to 5,025 s each on 4 vCPUs (AMD EPYC, Intel Xeon).", "r²SCAN relaxation, 128 runs (164 atoms): 393 to 2,494 s each on 16 vCPUs (AMD EPYC, Intel Xeon).", "HSE06 single point, 4 runs (164 atoms): 397 to 763 s each on 16 vCPUs (AMD EPYC)."]}